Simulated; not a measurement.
{"formula": "Sr6SbAs2I3", "space_group": "C2/m", "property": "relaxed structure and formation energy", "method": {"name": "r²SCAN+rVV10", "program": "dft"}, "notes": ["A learned potential took the relaxation's first steps, and DFT finished it. No distortion of lower symmetry was looked for, except any that an order of spins or orbitals brings, so the crystal may be unstable against one.", "The values with spin–orbit coupling rest on a further run, with no atom moved. All the others leave it out.", "The hull is built from a list of measured and predicted phases of these elements, in the same method. Most of those were relaxed by a learned potential and then loosely by DFT, which in a few left the potential's cell as it was.", "A label such as Sr1 counts that element's sites, in the structure's order.", "Our list of phases has no other structure of this formula, so none was compared.", "The gap in r²SCAN+rVV10 is typically 20 to 30% too narrow, by our tests.", "With spin–orbit coupling a gap in r²SCAN+rVV10 is usually too narrow, so it needn't be nearer the real one than the gap without."], "values": {"formation_energy_eV_per_atom": -1.659, "energy_above_hull_meV_per_atom": 7, "cohesive_energy_eV_per_atom": 3.74, "band_gap_eV": 1.61, "gap_is_direct": false, "least_direct_gap_eV": 1.73, "density_g_per_cm3": 4.44, "volume_Å3_per_atom": 36.72, "magnetic_order": "none", "formation_energy_with_spin_orbit_eV_per_atom": -1.652, "band_gap_with_spin_orbit_eV": 1.48, "least_direct_gap_with_spin_orbit_eV": 1.68, "dimensions_of_bonding": 3, "is_polar": false, "nearest_neighbours_Å": {"Sr–As": 3.08, "Sr–Sb": 3.22, "Sr–I": 3.47}, "neighbours": {"Sr1": "2 As at 3.08 Å, 1 Sb at 3.22 Å and 3 I (1 at 3.47 and 2 at 3.58 Å)", "Sr2": "2 As at 3.08 Å, 1 Sb at 3.22 Å and 3 I (1 at 3.48 and 2 at 3.59 Å)", "Sb": "6 Sr at 3.22 Å [octahedron, angles 82 to 98°]", "As": "6 Sr at 3.08 Å", "I1": "6 Sr (2 at 3.47 and 4 at 3.59 Å)", "I2": "6 Sr (2 at 3.48, 2 at 3.58 and 2 at 3.59 Å)"}, "lowest_mixture_of_other_formulas": [{"formula": "Sr2AsI", "space_group": "R-3m", "share_of_atoms": 0.667, "formation_energy_eV_per_atom": -1.707, "structure_is_by_analogy": true}, {"formula": "Sr2SbI", "space_group": "C2/c", "share_of_atoms": 0.333, "formation_energy_eV_per_atom": -1.586, "structure_is_from": "OQMD"}], "energy_above_that_mixture_meV_per_atom": 7}, "structure": {"cell": {"a": 8.087, "b": 14.005, "c": 8.236, "beta": 109.11}, "sites": [["Sr", "4i", 0.2782, 0, 0.7963], ["Sr", "8j", 0.2411, 0.1731, 0.2039], ["Sb", "2a", 0, 0, 0], ["As", "4g", 0, 0.3333, 0], ["I", "2d", 0, 0.5, 0.5], ["I", "4h", 0, 0.1653, 0.5]], "relaxed_in": "r²SCAN+rVV10", "before_relaxation": {"source": "a calculated one from the Alexandria database", "space_group": "C2/m", "cell": {"a": 8.154, "b": 14.124, "c": 8.379, "beta": 108.91}, "sites": [["Sr", "4i", 0.2793, 0, 0.7984], ["Sr", "8j", 0.2404, 0.1732, 0.2017], ["Sb", "2a", 0, 0, 0], ["As", "4g", 0, 0.3334, 0], ["I", "2d", 0, 0.5, 0.5], ["I", "4h", 0, 0.1662, 0.5]]}}, "notes_on_the_results": {"notes": ["Through its 2 As and 3 I, each Sr shares edges with 8 Sr, and corners with 9 Sr (Sr–As/I–Sr 85 to 180°). That count leaves out Sb.", "The formation energy is relative to fcc Sr (ferromagnetic in r²SCAN+rVV10, unlike the real metal; the moments lower that metal by about 8 meV per Sr atom), rhombohedral Sb, grey As and solid I₂.", "No moments survive from a start with parallel spins.", "The band gap is indirect, from Γ to the zone-boundary point k = (0.5, 0.5, −0.5). The least direct gap lies at the zone-boundary point k = (0, 1, 0). Here k is in the reciprocal axes of the conventional cell."], "on_the_method": {"known_error": "On compounds with a large volume per atom in our tests, it missed measured formation enthalpies by 0.06 eV per atom and volumes by 1.7% on average. Its competing phases and elements may have used any of our builds. Put on one zero, their energies agreed within 0.13 meV per atom in nine of ten, but about one magnetic run in fifty ended in another state."}}, "run_times": {"relaxation_and_ground_state": ["The learned potential PET-MAD, first guess at the structure, which DFT may not use (12 atoms): 12 s on 4 vCPUs (AMD EPYC).", "r²SCAN+rVV10 single point, 2 runs (12 atoms): 11 s (16 k-points) and 34 s (3×3×3 k-mesh, spin-polarised) on 4 vCPUs (Intel Xeon).", "r²SCAN+rVV10 relaxation, 2 runs (12 atoms): 8 s (3×3×3 k-mesh, 5 steps) and 14 s (100 k-points, 2 steps) on 16 vCPUs (Intel Xeon).", "r²SCAN+rVV10 single point with band energies, 2 runs (12 atoms, 3×3×3 k-mesh): 7 s (bands at 75 k-points) and 14 s (bands at 47 k-points) on 16 vCPUs.", "r²SCAN+rVV10 single point with band energies (12 atoms, 3×3×3 k-mesh, bands at 17 k-points): 20 s on 4 vCPUs (Intel Xeon).", "r²SCAN+rVV10+SOC single point with band energies, 2 runs (12 atoms, 16 k-points): 9 s (with a search for the band edges over many further k-points) and 21 s (bands at 11 k-points) on 16 vCPUs.", "Together these used 25 vCPU-minutes."]}}